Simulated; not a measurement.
{"subject": "A step of wet etching: the V–O bond of VO(OH)₂–OVO(OH)₂, attacked in water by OH⁻, with 3 further water molecules", "context": "The cluster is a free molecule that stands for one site of V₂O₅, with no lattice to hold it. A metal starts with at most four neighbours here, fewer than it has in many solids, and so may react far more easily than its film. Its levels include its uptake of water, which is taken to be fast, so they aren't like for like with a nonmetal's. It can take up only the case's own few waters, which it shares with any second metal, so it may still have too few. The etchant is met in TMAH, KOH and ammonia baths. Clusters and etchants are crossed systematically, so this needn't be a workable etch, and one step's rate isn't a film's etch rate.", "cluster_smiles": "[O]=[V]([OH])([OH])[O:2][V:1](=[O])([OH])[OH]", "etchant_smiles": "[OH-:3]", "numbered_atoms": "1 is the centre, 2 leaves it, and 3 or an atom like it attacks. Protons on N, O, S and halogens are free to move, so the names are of the starting forms.", "total_charge": -1, "method": {"search": "A learned potential (OrbMol-v2), with a correction for the solvent that we fitted to DFT, searched at random for the complexes, intermediates and saddles, with protons passing directly or by way of the other molecules. It kept only paths on which the named etchant breaks the named bond, though a water may bind the centre too, and which leave the cluster's other bonds whole. So an attack by another of the molecules, on another bond or on a capping group may be faster. It also left out structures with a further bridge to a metal, which can be much lower. Most of that search ran on a quicker network that we taught to copy the potential, which then refined the lowest. A second search tried more of the waters on each metal, and other ways of sharing them and their protons, at the minima and saddles of the likelier paths, and a third did so again at those that then seemed to decide the barrier. DFT converged those that seemed clearly lower, and ωB97M-V chose among them. B3LYP-D4 binds each of a metal's ligands about 10 kJ/mol more weakly than ωB97M-V. That, and its liking for H₃O⁺, were then allowed for in choosing those forms, the paths and the side wells. All structures are closed shells, so no path by way of radicals, or of the solid's own electrons and holes, was searched.", "structures_and_vibrations": "B3LYP-D4 in PySCF, in a C-PCM continuum of water with SMD's radii (but at least 2 Å for metals), then converged the lowest candidates, followed each saddle downhill to both its ends by relaxations in short steps, and gave the vibrations, by differences of its forces. Its basis is def2-SVP on H to F, and def2-TZVP on heavier atoms without the main groups' f functions, with diffuse functions on N, chalcogens and halogens. Every structure, vibration and energy here is from DFT or beyond. ", "energies": "Final energies are single points by PySCF, in the def2-TZVPD basis with density fitting, in SMD's continuum of water at 25 °C, with SMD18's radii for Br and I and at least 2 Å for each metal. Elements past Kr have def2's scalar-relativistic core potentials, and there is no other relativity, no spin–orbit coupling and no counterpoise correction. The second continuum is C-PCM, with 1.2 times the van der Waals radii (1.32 Å for H, and at least 2.4 Å for metals) and no surface tensions. The values in a vacuum are on the same structures. There most ions with two or more negative charges don't bind their last electrons, which only the basis holds in. CCSD(T) is a composite estimate of its basis limit in a vacuum, with ωB97M-V's solvation energy added: Hartree–Fock in quadruple zeta, MP2's correlation extrapolated from triple and quadruple zeta (both by PySCF), and Psi4's DLPNO-CCSD(T) less its local MP2 in triple zeta, with its normal cut-offs, but for a tight one on pairs and looser ones on triples. The bases are jun-cc-pV(n+d)Z for H, B to F and Al to Cl, cc-pwCVnZ for the d block, and aug-cc-pwCVnZ less its highest diffuse shell for the heavier p block, with core potentials from Cu on. The d block's outer cores and the heavier p block's d shells are correlated, and other cores are frozen. On 14 small reactions of ours, the local approximation was 0.014 eV (0.6% of their mean size) from canonical CCSD(T) on average, and at most 0.04 eV (3%), and bound every complex a little too weakly.", "charges_and_bond_orders": "Charges, Wiberg's bond orders (both in intrinsic atomic orbitals) and frontier levels are ωB97M-V's in SMD. Atoms are numbered by their lines in that point's own structure, and angles are in degrees.", "free_energies": "A free energy adds to each method's energy the zero-point and thermal terms of a rigid rotor and harmonic oscillator, with Grimme's free-rotor entropy for soft modes, at 1 mol/L. Each state is the lowest arrangement that was found for it, with no symmetry number or entropy of conformers, so values are for one bond. Changes of conformer and of hydrogen bonds, the moves of protons away from an intermediate's centre or within the reactants' and products' complexes, and a metal's uptake of water are all taken to be fast.", "barriers_and_rates": "The barrier is the largest rise in free energy along the path, from the separate reactants, their complex, or any intermediate that is reached before that rise's top. B3LYP-D4, with estimated thermal terms, judges which minima off the path are so reached. But where such a minimum seemed deep enough to raise the barrier, and its way in lay within about 30 kJ/mol of that top, ωB97M-V at 25 °C settles it for all methods. Every method's barrier is along the path that is lowest by ωB97M-V, which needn't be its own lowest. Rates are Eyring's, with no tunnelling or recrossing. The continuum is that of pure water at 25 °C at every temperature, which is a rough stand-in for a hot or concentrated bath, and its own entropy is counted in the energy. Bringing molecules together costs a gas's entropy here, so a barrier from the separate reactants probably grows too fast with temperature, by roughly 15 kJ/mol in 100 K, and these rates give no reliable activation energy."}, "known_errors": "These calculations missed their check against measurements, in every method. On 31 measured rates of molecules in water, ωB97M-V's barriers are 13 kJ/mol (17%) off on average, which is over a hundredfold in rate. It orders 49 of 53 clearly different pairs of molecules' rates rightly, but its differences are about as far off as the measured ones are large. Against 19 etch rates of Si, Ge and their compounds, each taken as one site's barrier, it's 27 kJ/mol (30%) off, and orders only 16 of 21 clear pairs rightly, so it doesn't predict selectivities. Its 22 activation energies are 30 kJ/mol (51%) too low on average. No molecule tested an oxidation, fluoride's attack on Si, or any bond of Si or Ge but Si–O, and nothing tested HfO₂, ZrO₂, a low-k film or any III–V compound but AlN. For metals, ωB97M-V's barriers are 15 kJ/mol (29%) too low on average for eight exchanges on dissolved Al and Ga. Against nine etch rates of metals' oxides they are 44 (54%) too low, and order only 8 of 14 clear pairs rightly. Water's own path also runs in such a bath, so a barrier above water's doesn't mean that this etchant slows the step. In our own tests, three new searches in place of the one, with an earlier and less thorough way of following them up, moved 102 barriers by 4 kJ/mol (6%) on average, 13 of them by over 10, and by at most 26. Converging and vibrating the structures again in a triple-zeta basis on every atom moved 21 smaller cases' barriers by 1.2 kJ/mol (1.4%) on average, and by at most 4. The forces leave out the grid's response. Adding it, on a finer grid, moved 34 structures' free energies by 0.3 kJ/mol on average (0.4% of a typical barrier), and by at most 3.", "separate_reactants": {"about": "The zero of every level is the cluster alone at 1 mol/L, and the etchant together with its waters at 1 mol/L, each in the continuum. Its metal has taken up no more water there, so the other levels include any that it then binds.", "cluster": {"centre": "V6", "centre's_charge": 1.51, "centre's_neighbours": [{"atoms": "V6–O5", "group": "O(V), which leaves", "length_ang": 1.778, "bond_order": 0.85, "charge": -0.74, "hydrogen_bonds_accepted": 0}, {"atoms": "V6–O7", "group": "O", "length_ang": 1.576, "bond_order": 2.0, "charge": -0.51, "hydrogen_bonds_accepted": 0, "angle_from_the_leaving_atom": 110}, {"atoms": "V6–O8", "group": "OH", "length_ang": 1.769, "bond_order": 0.96, "charge": -0.75, "hydrogen_bonds_accepted": 0, "angle_from_the_leaving_atom": 109}, {"atoms": "V6–O9", "group": "OH", "length_ang": 1.768, "bond_order": 0.96, "charge": -0.75, "hydrogen_bonds_accepted": 0, "angle_from_the_leaving_atom": 109}], "highest_filled_eV": -11.368, "lowest_empty_eV": -0.835}, "etchant_with_its_waters": {"molecules": "OH⁻ + 3 H₂O", "highest_filled_eV": -9.85}}, "mechanism": "hydrolysis, in which the metal's uptake of water isn't counted as a step of its own", "lowest_path_found": [{"point": "the reactants' complex", "molecules": "V₂H₃O₇⁻ + 4 H₂O", "free_energy_at_25_C_kJ_per_mol": {"ωB97M-V": -63.5, "PBE0-D3(BJ)": -70.1, "r²SCAN-D4": -72.9, "LC-ωPBE-D3(BJ)": -55.7, "ωB97M-V in C-PCM": -67.9}, "energy_without_thermal_terms_by_ωB97M-V_kJ_per_mol": -160.1, "centre": "V6", "centre's_charge": 1.48, "centre's_neighbours": [{"atoms": "V6–O5", "group": "O(V), which leaves", "length_ang": 1.741, "bond_order": 1.0, "charge": -0.79, "hydrogen_bonds_accepted": 0}, {"atoms": "V6–O7", "group": "O", "length_ang": 1.598, "bond_order": 1.89, "charge": -0.58, "hydrogen_bonds_accepted": 0, "angle_from_the_leaving_atom": 110}, {"atoms": "V6–O8", "group": "OH", "length_ang": 1.764, "bond_order": 0.99, "charge": -0.77, "hydrogen_bonds_accepted": 0, "angle_from_the_leaving_atom": 109}, {"atoms": "V6–O12", "group": "OH", "length_ang": 1.781, "bond_order": 0.9, "charge": -0.78, "hydrogen_bonds_accepted": 1, "angle_from_the_leaving_atom": 110}]}, {"point": "saddle 1", "what": "Between the two ends of its descents, V6–O5 breaks.", "unstable_mode_per_cm": "66i", "that_mode_mostly_changes": ["O5–V6"], "free_energy_at_25_C_kJ_per_mol": {"ωB97M-V": -23.4, "PBE0-D3(BJ)": -20.7, "r²SCAN-D4": -27.7, "LC-ωPBE-D3(BJ)": -16.2, "ωB97M-V in C-PCM": -32.3}, "energy_without_thermal_terms_by_ωB97M-V_kJ_per_mol": -108.9, "centre": "V6", "centre's_charge": 1.43, "centre's_neighbours": [{"atoms": "V6–O5", "group": "O(V), which leaves", "length_ang": 2.522, "bond_order": 0.11, "charge": -0.74, "hydrogen_bonds_accepted": 0}, {"atoms": "V6–O7", "group": "O", "length_ang": 1.62, "bond_order": 1.77, "charge": -0.61, "hydrogen_bonds_accepted": 1, "angle_from_the_leaving_atom": 165}, {"atoms": "V6–O8", "group": "OH", "length_ang": 1.82, "bond_order": 0.82, "charge": -0.83, "hydrogen_bonds_accepted": 0, "angle_from_the_leaving_atom": 75}, {"atoms": "V6–O9", "group": "O", "length_ang": 1.627, "bond_order": 1.7, "charge": -0.67, "hydrogen_bonds_accepted": 1, "angle_from_the_leaving_atom": 87}, {"atoms": "V6–O13", "group": "OH₂", "length_ang": 1.95, "bond_order": 0.45, "charge": -0.72, "hydrogen_bonds_accepted": 0, "angle_from_the_leaving_atom": 75}]}, {"point": "the products' complex", "molecules": "VH₃O₄ + VH₂O₄⁻ + 3 H₂O", "free_energy_at_25_C_kJ_per_mol": {"ωB97M-V": -43.5, "PBE0-D3(BJ)": -50.1, "r²SCAN-D4": -55.2, "LC-ωPBE-D3(BJ)": -37.1, "ωB97M-V in C-PCM": -48.9}, "energy_without_thermal_terms_by_ωB97M-V_kJ_per_mol": -133.4, "centre": "V6", "centre's_charge": 1.45, "centre's_neighbours": [{"atoms": "V6–O5", "group": "OH(V), which leaves", "length_ang": 3.668, "bond_order": 0, "charge": -0.78, "hydrogen_bonds_accepted": 0}, {"atoms": "V6–O7", "group": "O", "length_ang": 1.614, "bond_order": 1.79, "charge": -0.67, "hydrogen_bonds_accepted": 0}, {"atoms": "V6–O8", "group": "OH", "length_ang": 1.823, "bond_order": 0.75, "charge": -0.82, "hydrogen_bonds_accepted": 1}, {"atoms": "V6–O9", "group": "OH", "length_ang": 1.809, "bond_order": 0.83, "charge": -0.83, "hydrogen_bonds_accepted": 0}, {"atoms": "V6–O12", "group": "O", "length_ang": 1.661, "bond_order": 1.46, "charge": -0.75, "hydrogen_bonds_accepted": 2}]}], "barrier": {"at_25_C_kJ_per_mol": {"ωB97M-V": 40.1, "PBE0-D3(BJ)": 49.4, "r²SCAN-D4": 45.2, "LC-ωPBE-D3(BJ)": 39.5, "ωB97M-V in C-PCM": 35.5}, "range_over_the_methods_kJ_per_mol": 13.9, "that_range_as_percent_of_ωB97M-V's_barrier": 35, "by_ωB97M-V_it_runs": "from the reactants' complex to saddle 1", "its_parts_by_ωB97M-V_kJ_per_mol": {"energy_in_a_vacuum": 54.4, "the_continuum": -3.3, "zero_point_energy": -7.0, "thermal_enthalpy": 1.4, "minus_T_times_entropy": -5.5}, "the_same_rise_by_the_structures'_B3LYP-D4_kJ_per_mol": 48.5}, "rates": [{"celsius": 25, "barrier_by_ωB97M-V_kJ_per_mol": 40.1, "log10_of_the_rate_per_second_with_1_mol_per_L_of_etchant": {"ωB97M-V": 5.8, "PBE0-D3(BJ)": 4.1, "r²SCAN-D4": 4.9, "LC-ωPBE-D3(BJ)": 5.9, "ωB97M-V in C-PCM": 6.6}}, {"celsius": 80, "barrier_by_ωB97M-V_kJ_per_mol": 39.4, "log10_of_the_rate_per_second_with_1_mol_per_L_of_etchant": {"ωB97M-V": 7.0, "PBE0-D3(BJ)": 5.7, "r²SCAN-D4": 6.3, "LC-ωPBE-D3(BJ)": 7.1, "ωB97M-V in C-PCM": 7.7}}], "net_reaction": {"about": "That bond's reaction with the neutral reagent, between separate molecules in the continuum with no explicit water, each at 1 mol/L but for water, which is pure. Against eight measured equilibria, ωB97M-V's net reactions are 28 kJ/mol (109%) too favourable for the four in which HF replaces a borate's OH, and 6 (47%) off on average for the rest.", "smiles": "O + [O]=[V]([OH])([OH])[O][V](=[O])([OH])[OH] >> [O]=[V]([OH])([OH])[OH] + [O]=[V]([OH])([OH])[OH]", "free_energy_at_25_C_kJ_per_mol": {"ωB97M-V": 3.1, "PBE0-D3(BJ)": 6.6, "r²SCAN-D4": 6.1, "LC-ωPBE-D3(BJ)": 4.8, "CCSD(T)": 17.9, "ωB97M-V in C-PCM": 2.6}, "energy_without_thermal_terms_by_ωB97M-V_kJ_per_mol": 19.2}, "starts_in_the_search": 10828, "doubts": ["Some of these results are doubtful; see the notes after them."], "series": ["MO(OH)₂–OMO(OH)₂, in which what changes is the element M", "VO(OH)₂–OVO(OH)₂ with each etchant"], "structures_ang": {"the separate cluster": ["O -1.266 1.281 -1.543", "V -0.369 1.630 -0.294", "O 0.998 2.633 -0.795", "O -1.322 2.503 0.913", "O 0.250 0.132 0.435", "V 0.358 -1.636 0.282", "O -0.297 -2.088 -1.078", "O 2.061 -2.111 0.323", "O -0.491 -2.387 1.640", "H 1.143 2.862 -1.730", "H -2.273 2.673 0.785", "H 2.484 -2.547 -0.438", "H -1.276 -2.946 1.501"], "the reactants' complex": ["O -3.800 -0.766 -0.310", "V -2.357 -0.073 -0.593", "O -2.498 1.144 -1.675", "O -1.687 0.558 0.964", "O -1.194 -1.320 -1.281", "V 0.458 -1.869 -1.261", "O 0.740 -2.800 -2.529", "O 0.753 -2.792 0.212", "O 0.154 2.513 0.585", "O 0.051 -1.136 2.198", "O 0.182 1.937 -2.169", "O 1.567 -0.477 -1.310", "O 1.994 0.500 1.163", "H 0.194 2.454 -0.398", "H -1.059 1.331 0.861", "H 0.487 -2.281 1.033", "H 0.908 1.957 0.876", "H -0.186 -1.371 3.107", "H -0.766 1.686 -2.129", "H 0.659 1.096 -2.019", "H -0.685 -0.573 1.844", "H 1.762 -0.071 -0.414", "H 1.435 -0.106 1.706", "H 2.887 0.461 1.538"], "saddle 1": ["O -1.936 -2.526 -3.395", "V -1.227 -2.163 -1.981", "O 0.303 -3.108 -1.808", "O -2.352 -2.519 -0.572", "O -0.836 -0.569 -1.889", "V 1.211 0.410 -0.788", "O 2.318 1.390 -0.125", "O 1.361 0.852 -2.547", "O 1.666 -1.121 -0.471", "O 2.910 2.080 2.466", "O -2.387 -0.368 1.034", "O 0.198 2.398 2.450", "O -0.283 0.978 0.330", "H 0.957 -2.566 -1.302", "H -3.099 -3.125 -0.701", "H 0.819 0.261 -3.099", "H 3.188 1.304 2.977", "H 2.853 1.766 1.534", "H -3.180 0.158 0.849", "H -2.476 -1.183 0.474", "H 0.006 3.340 2.321", "H 1.182 2.344 2.567", "H -0.095 1.558 1.142", "H -1.102 0.412 0.534"], "the products' complex": ["O 3.014 1.872 -1.914", "V 1.853 1.322 -0.970", "O 2.382 -0.196 -0.218", "O 1.505 2.498 0.295", "O 0.418 1.036 -1.958", "V -1.944 1.403 0.824", "O -2.311 2.809 0.121", "O -1.686 0.209 -0.530", "O -3.264 0.839 1.924", "O 1.405 -2.437 -1.654", "O 0.876 -0.836 1.836", "O -0.541 1.546 1.701", "O -0.704 -2.254 0.064", "H 1.837 -0.471 0.598", "H 0.738 2.222 0.890", "H -1.382 -0.705 -0.278", "H -4.164 1.180 1.785", "H 1.851 -1.652 -1.269", "H 0.358 0.001 1.903", "H 0.266 -1.453 1.373", "H 1.166 -2.168 -2.554", "H -0.399 0.716 -1.464", "H -1.265 -3.043 0.111", "H -0.007 -2.439 -0.617"]}, "notes_on_the_results": {"doubts": ["For the separate cluster: CCSD's T1 diagnostic is large, at 0.034, so CCSD(T) is less sure than usual."]}, "run_times": ["search by a learned potential (OrbMol-v2) plus a model of solvation (24 atoms): 545 s on 32 vCPUs (AMD EPYC).", "convergence of saddles, with the descents to their ends, by B3LYP-D4 in C-PCM water, in PySCF (24 atoms): 939 s on 8 vCPUs (AMD EPYC).", "relaxation of the lowest candidates by B3LYP-D4 in C-PCM water, in PySCF, 4 runs (13 to 24 atoms): 349 to 813 s each on 8 vCPUs (AMD EPYC, Intel Xeon).", "search by a learned potential (OrbMol-v2) plus a model of solvation, 5 runs (11 to 24 atoms): 111 to 833 s each on 16 vCPUs (AMD EPYC).", "vibrations by B3LYP-D4 in C-PCM water, in PySCF, 5 runs (13 to 24 atoms): 172 to 1,511 s each on 16 vCPUs (AMD EPYC, Intel Xeon).", "def2-TZVPD single points in PySCF, in four functionals in SMD water, and in ωB97M-V also in C-PCM and a vacuum, 4 runs (24 atoms): 797 to 1,054 s each on 8 vCPUs (AMD EPYC, Intel Xeon).", "relaxation of the lowest candidates by B3LYP-D4 in C-PCM water, in PySCF, 3 runs (3 to 11 atoms): 17 to 108 s each on 4 vCPUs (AMD EPYC).", "vibrations by B3LYP-D4 in C-PCM water, in PySCF, 3 runs (3 to 11 atoms): 7 to 101 s each on 4 vCPUs (AMD EPYC).", "search by a learned potential (OrbMol-v2) plus a model of solvation, 2 runs (3 to 8 atoms): 10 to 124 s each on 4 vCPUs (AMD EPYC).", "def2-TZVPD single points in PySCF, in four functionals in SMD water, and in ωB97M-V also in C-PCM and a vacuum, 4 runs (3 to 13 atoms): 18 to 550 s each on 4 vCPUs (AMD EPYC)."]}